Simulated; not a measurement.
{"formula": "Sr3PaV2O9", "space_group": "P1", "property": "refractive index and optical absorption", "method": {"name": "r²SCAN+U by independent particles, moved to HSE06's gap, without excitons, local fields, phonons or spin–orbit coupling", "program": "dft", "known_error": "We have no test on magnets, and in our tests on 54 other crystals with direct gaps over 1.2 eV, it missed the refractive index measured below the gap by 3% on average."}, "notes": ["HSE06 can hold up moments and open a false gap in a compound that is really a metal, as many with one d electron or a mixed valence are.", "The onsets share the error of HSE06's gap. In our tests on seven magnetic oxides of Ti or V, HSE06's gap was 0.9 to 2.2 eV wider than the measured one.", "Coordinates of k are in the reciprocal axes of the conventional cell.", "The remaining notes are on the crystal's structure and ground state.", "Few compounds of Pa have been made, so a missing competing phase is likelier than usual.", "In our tests on oxides, the gap in r²SCAN with a U missed measured ones by 0.5 eV on average, and was about as often too wide as too narrow.", "r²SCAN+U can choose the wrong magnetic order, or give one to a crystal that really has none.", "With a U, an order of the d orbitals can distort a crystal far more than it really does."], "caution": "Some of these results are doubtful; see the notes after them.", "values": {"refractive_index_at_long_wavelengths": 2.33, "electronic_permittivity": 5.41, "refractive_index_at_589_nm": 2.09, "refractive_index_at_589_nm_by_polarisation": {"at 31° from a": 1.94, "at 31° from c": 2.09, "nearly perpendicular to the ac plane": 2.61}, "birefringence_at_long_wavelengths": 0.135, "birefringence_at_589_nm": 0.672, "abbe_number": null, "onset_of_direct_absorption_at_1_per_μm_eV": 1.9, "onset_above_band_gap_eV": 0.07, "onset_of_direct_absorption_at_10_per_μm_eV": 1.96, "direct_absorption_at_589_nm_per_μm": 30, "efficiency_of_an_ideal_solar_cell_0.5_μm_thick_by_direct_absorption_percent": 23.2}, "structure": {"cell": {"a": 5.641, "b": 7.089, "c": 9.883, "alpha": 89.13, "beta": 89.97, "gamma": 89.87}, "sites": [["Sr", "1a", 0, 0, 0], ["Sr", "1a", 0.0018, 0.6939, 0.6642], ["Sr", "1a", 0.4866, 0.6972, 0.1606], ["Sr", "1a", 0.4936, 0.9989, 0.5], ["Sr", "1a", 0.5037, 0.303, 0.8371], ["Sr", "1a", 0.9957, 0.3009, 0.3367], ["Pa", "1a", 0.498, 0.4981, 0.4995], ["Pa", "1a", 0.9957, 0.4993, 0.9997], ["V", "1a", 0.4977, 0.1507, 0.1677], ["V", "1a", 0.498, 0.8508, 0.8308], ["V", "1a", 0.9927, 0.8479, 0.3316], ["V", "1a", 0.9959, 0.1493, 0.6678], ["O", "1a", 0.0014, 0.3124, 0.8304], ["O", "1a", 0.007, 0.9962, 0.5013], ["O", "1a", 0.1944, 0.3483, 0.5772], ["O", "1a", 0.2151, 0.7055, 0.9006], ["O", "1a", 0.2188, 0.0165, 0.238], ["O", "1a", 0.2757, 0.7032, 0.3943], ["O", "1a", 0.2927, 0.0102, 0.7439], ["O", "1a", 0.2988, 0.3536, 0.0752], ["O", "1a", 0.4965, 0.3096, 0.3308], ["O", "1a", 0.5006, 0.6868, 0.6677], ["O", "1a", 0.5066, 0.9969, 0.0005], ["O", "1a", 0.6867, 0.6483, 0.9189], ["O", "1a", 0.7086, 0.2913, 0.6012], ["O", "1a", 0.7298, 0.9693, 0.2698], ["O", "1a", 0.7812, 0.2912, 0.1031], ["O", "1a", 0.7839, 0.9755, 0.7655], ["O", "1a", 0.8056, 0.6462, 0.4253], ["O", "1a", 0.9908, 0.6863, 0.1687]], "relaxed_in": "r²SCAN+U (U = 1 eV on V)", "starting_structure": "a calculated one from the Alexandria database"}, "ground_state": {"method": "r²SCAN+U", "program": "dft", "energy_above_hull_meV_per_atom": 25, "magnetic_order": "ferromagnetic"}, "notes_on_the_results": {"notes": ["Every transition is moved up by 1.10 eV, which makes the least direct gap 1.87 eV, as in HSE06. The band gap in HSE06 is 1.83 eV, and without phonons nothing is absorbed between the two.", "The transition across r²SCAN+U's least direct gap, at the zone-boundary point k = (0.5, 0, 0.5), is forbidden or nearly so: its Kane energy 2|p|²/m is under 0.01 eV. No transition at that point up to 3.0 eV higher has a mean Kane energy of 1 eV. But absorption is strong just above that gap, so the transition across the least direct gap doesn't describe the edge.", "The polarisations' onsets lie close together: their spread, from where one reaches 1 per μm to where all do, is 0.04 eV.", "Up to 9 eV, the mean ε₂, smoothed by 0.1 eV, has peaks of 6.5 at 2.1 eV, 1.3 at 3.1 eV and 5.0 at 6.2 eV.", "Light of 589 nm lies above the direct gap, so the index there is the real part of a complex one, which we haven't tested and which can change fast with the wavelength. The mean index doesn't rise from 656 nm to 486, where it is 3.22 and 1.67, so it has no Abbe number.", "Sunlight (AM1.5G) offers 18.9 mA/cm² above the band gap of 1.83 eV, of which a film 500 nm thick on a mirror, with no reflection at its front, absorbs 16.5. With only the radiative loss of a perfect absorber with that gap, a film's efficiency would be 23.2%. That is as uncertain as the absorption near the edge.", "The shift exceeds the gap that it corrects, so the strength of the absorption near the edge is uncertain. Where that absorption is strong, the index is uncertain too, even at long wavelengths. In a magnet one shift for all transitions is crude, and those within an ion's own shell, which colour many such crystals, are missing. If p, d or f levels of Pa form a band edge, spin–orbit coupling mixes them, which can brighten a weak or forbidden transition, though not one that parity forbids. r²SCAN+U misplaces the f levels of Pa, so the transitions from or to them are unreliable.", "The remaining notes are on the crystal's structure and ground state.", "The crystal's relaxation began in space group P-3m1 with 15 atoms in the primitive cell, and didn't keep that symmetry."]}, "run_times": {"this_property": ["HSE06 single point with band energies (30 atoms, 18 k-points, bands at 8 k-points, spin-polarised): 20 min on 16 vCPUs (Intel Xeon).", "r²SCAN+U single point with independent-particle optics, 2 runs (30 atoms, 240 k-points, spin-polarised): 24 min (1 k-point for the optics, 112 empty bands) and 87 min (161 empty bands, k·p interpolation between the k-points) on 16 vCPUs.", "Together these used 35 vCPU-hours."]}}